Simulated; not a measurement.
{"formula": "NaGaO2", "space_group": "Pna2_1", "property": "point defect", "of": {"defect": "Ga vacancy"}, "method": {"name": "HSE06 supercell at one k-point, with the atoms held where r²SCAN left them after a search in PBEsol, and corrected for its size", "program": "VASP 6.6.1, with our DFT code for the band gap and the permittivities, and pydefect 0.10.1 for the correction"}, "notes": ["Charges from +3 to −3 were calculated, in a supercell of 64 atoms whose images lie 10.5 Å apart. There, at one mean-value k-point, away from Γ, VASP relaxed 59 defect structures with PBEsol, and then, with r²SCAN, the best at each charge that the defect held. A relaxation stops, often at its first step in the second functional, once it is predicted to gain under 4 meV more in the first or 8 meV in the second, and that gain is counted. One that runs out of steps may have up to 50 meV left. The size correction (after Kumagai and Oba) uses a static permittivity of 5.3 to 6.8 by axis.", "The remaining notes are on the crystal's structure and ground state.", "The gap in r²SCAN is typically 20 to 30% too narrow, by our tests."], "caution": "Some of these results are doubtful; see the notes after them.", "structure": {"cell": {"a": 5.516, "b": 7.189, "c": 5.284}, "sites": [["Na", "4a", 0.0673, 0.1225, 0], ["Ga", "4a", 0.0639, 0.6262, 0.0159], ["O", "4a", 0.0398, 0.5888, 0.3617], ["O", "4a", 0.1124, 0.1632, 0.4353]], "relaxed_in": "r²SCAN", "starting_structure": "a measured one from the Crystallography Open Database"}, "values": {"stable_charges": null, "transition_levels": null}, "ground_state": {"method": "r²SCAN", "program": "our DFT code", "energy_above_hull_meV_per_atom": 0, "magnetic_order": "none"}, "notes_on_the_results": {"notes": ["VASP then ran HSE06 on seven of the defect's structures and on the perfect cell, with the atoms held. Those are the states that were stable in r²SCAN or might become so, and the hybrid hasn't tested any other charge. The valence-band top is the perfect cell's highest level, moved by r²SCAN's step from its k-point to the true top, and the gap of 4.7 eV is HSE06's by our DFT code.", "Its levels in HSE06 aren't settled, since not every run finished soundly.", "Counting from the valence-band top, the study from r²SCAN's energies, in the same gap, has (+3/+2) at 0.05 eV; (+2/+1) at 0.42 eV; (+1/0) at 2.10 eV; (0/−2) at 3.09 eV; (−2/−3) at 4.00 eV.", "These further numbers aren't settled. By HSE06's own states, at +3, +2, +1, 0, −2 and −3, (+3/+1) lies 0.39 eV above the valence-band top, (+1/0) lies 2.31 eV above the valence-band top, (0/−2) lies 1.36 eV below the conduction-band bottom and (−2/−3) lies 0.71 eV below the conduction-band bottom."], "on_the_method": {"known_error": "This sort of defect wasn't checked systematically, but donors' levels deeper than 0.1 eV were 0.3 eV from measured ones on average, and anion vacancies' 0.5 eV."}}, "run_times": {"this_property": ["Our DFT code, r²SCAN single point (16 atoms, 48 k-points): 7 s on 4 vCPUs (AMD EPYC).", "Our DFT code, HSE06 single point with band energies (16 atoms, 36 k-points, bands at 1 k-point): 28 s on 16 vCPUs (Intel Xeon).", "Our DFT code, r²SCAN single point with band energies (16 atoms, 96 k-points, bands at 4 k-points): 17 s on 4 vCPUs (Intel Xeon 6975P-C).", "Our DFT code, r²SCAN DFPT Γ-point phonons, permittivity and Born charges with their ground state (16 atoms, 48 k-points, further k-points of its own for the field's response): 1.7 min on 4 vCPUs (Intel Xeon 6975P-C).", "pydefect, finite-size charge corrections, 70 runs: 2 to 4 s each on 4 vCPUs, summing to 2.6 min.", "Its runs, timed or not, include those on the perfect crystal, and the semilocal search for the defect's structures."]}}